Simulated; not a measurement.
{"formula": "MgZnSn2As4", "space_group": "I-4", "property": "surface energy and band edges", "of": {"face": "(1 0 1)", "terminations": ["half a plane of Zn, with As at 0.62 Å and Sn at 1.33 Å beneath it as cut", "half a plane of Zn, with As at 0.63 Å and Mg at 1.33 Å beneath it as cut"]}, "method": {"name": "r²SCAN+rVV10 on a slab, with HSE06 for the band edges that are marked so", "program": "dft", "known_error": "We haven't tested such a face's values against measurement."}, "notes": ["The surface stress is rough: in our test on one face of a metal, it went from 0.8 to 1.9 N/m with the mesh and the thickness.", "The cut leaves half of one plane on each side, and a face that ends in a whole plane can have very different values.", "The cut breaks 5.1 Zn–As (2.47 Å), 2.5 Mg–As (2.59 Å) and 2.5 Sn–As (2.61 Å) bonds per nm², for the two new faces together.", "The slab's two sides differ, so its energy and stress are their means, and any pair of numbers is in the order of the terminations.", "The slab is bare and stoichiometric. A learned potential (PET-OMat) chose its cut and starting positions, from which r²SCAN+rVV10 relaxed it, with its middle held. A reconstruction may have been missed.", "The values leave out spin–orbit coupling."], "caution": "Some of these results are doubtful; see the notes after them.", "structure": {"cell": {"a": 5.942, "c": 11.848}, "sites": [["Mg", "2a", 0, 0, 0], ["Zn", "2c", 0, 0.5, 0.25], ["Sn", "2b", 0, 0, 0.5], ["Sn", "2d", 0, 0.5, 0.75], ["As", "8g", 0.2376, 0.2593, 0.1288]], "relaxed_in": "r²SCAN+rVV10", "starting_structure": "a calculated one from the Open Quantum Materials Database", "slab": {"atoms": 64, "thickness_A": 21.2, "surface_cell": {"a": 7.26, "b": 11.11, "gamma": 102.5}}}, "values": {"mean_surface_energy_J_per_m2": 0.91, "ionisation_energy_eV": null, "electron_affinity_eV": null, "mean_tensile_surface_stress_averaged_over_directions_N_per_m": 1.0, "outer_atoms_move_out_from_slab_middle_A": [{"Zn": -1.1}, {"Zn": -0.99}]}, "ground_state": {"method": "r²SCAN+rVV10", "program": "dft", "energy_above_hull_meV_per_atom": 8, "magnetic_order": "none"}, "notes_on_the_results": {"notes": ["Once relaxed, the slab seems to have an electric field inside, which tilts its levels from one face to the other. So its levels are unreliable, and aren't given as values.", "Relaxing forms new As–As bonds of 2.48 Å.", "It moves Zn atoms by up to 1.2 Å, so the values are of a face that has rearranged, and may no longer end as it was cut.", "The slab has no gap, because its faces have states of their own or charge passes between them. Moments or a larger reconstruction could open a gap and lower the energy.", "Another cut of this face gives 0.96 J/m², as the mean of its two sides.", "Another cut of this face gives 0.86 J/m², as the mean of its two sides.", "The remaining notes are on the crystal's structure and ground state.", "At its size, the gap in r²SCAN+rVV10 is typically 20 to 40% too narrow, by our tests, and can be under half the real one."]}, "run_times": {"this_property": ["The learned potential PET-OMat, first guess at the structure, which DFT may not use (8 atoms): 9 s on 4 vCPUs (Intel Xeon).", "The learned potential PET-OMat, screening and relaxations of candidate slabs, 3 runs (at most 128 atoms): from 44 s (1 face) to 4.1 min (14 faces) on 16 vCPUs (AMD EPYC), summing to 6.1 min.", "r²SCAN+rVV10 single point, 28 runs: from 19 s (24 atoms, 9 k-points, cell with vacuum) to 5.7 min (64 atoms, 40 k-points, cell with vacuum) on 16 vCPUs (AMD EPYC), summing to 42 min.", "r²SCAN+rVV10 single point, 3 runs: from 10 s (8 atoms, 128 k-points) to 37 s (16 atoms, 90 k-points) on 4 vCPUs, summing to 74 s.", "r²SCAN+rVV10 relaxation in a fixed cell, 10 runs (cell with vacuum): from 42 s (24 atoms, 16 k-points, 6 steps) to 5.6 min (64 atoms, 20 k-points, 8 steps) on 16 vCPUs, summing to 20 min.", "r²SCAN+rVV10 relaxation in a fixed cell, 2 runs (48 atoms, cell with vacuum): 7 s (8 k-points, 7 steps) and 8 s (20 k-points, 5 steps) on one H100 GPU.", "r²SCAN+rVV10 single point with band energies, 3 runs (cell with vacuum): from 80 s (40 atoms, 16 k-points, bands at 20 k-points) to 3.9 min (64 atoms, 15 k-points, bands at 22 k-points) on 16 vCPUs (AMD EPYC), summing to 8.4 min.", "r²SCAN+rVV10 single point with band energies, 2 runs (8 atoms, bands at 1 k-point): 10 s (75 k-points) and 24 s (5×5×5 k-mesh) on 4 vCPUs.", "HSE06 single point with band energies (8 atoms, 75 k-points, bands at 1 k-point): 38 s on 16 vCPUs (Intel Xeon).", "HSE06 single point, 3 runs (cell with vacuum): from 9.0 min (24 atoms, 9 k-points) to 2.6 h (48 atoms, 6 k-points) on 16 vCPUs, summing to 2.9 h.", "HSE06 single point, 2 runs (48 atoms, 6 k-points, cell with vacuum): 34 to 38 min each on 32 vCPUs (AMD EPYC).", "Together these used 107 vCPU-hours and 15 s of an H100.", "These runs were for 5 cuts of its faces together."]}}